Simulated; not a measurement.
{"formula": "Eu2PdSi3", "space_group": "P6/mmm", "property": "magnetic moments under pressure", "method": {"name": "r²SCAN, from cells of slightly less and more volume with the shape and atoms relaxed, at 0 K", "program": "dft", "known_error": "In our tests of r²SCAN on three strongly magnetic metals, the net moment's fall with pressure was within 12% of the measured one in two of them, but three times too small in YFe₂, and in 29 crystals whose d ln m/d ln V was 1 or more, another meta-GGA found no magnetic order in half, and typically differed by a factor of two in the rest."}, "notes": ["The remaining notes are on the crystal's structure and ground state.", "r²SCAN puts Eu's filled 4f levels too high, which narrows the gap of a compound of divalent Eu or closes it, and its volume can be 5% too small.", "r²SCAN can choose the wrong magnetic order in a metal."], "caution": "The crystal's structure or ground state is in some doubt; see the notes after the results.", "structure": {"cell": {"a": 8.283, "c": 4.321}, "sites": [["Eu", "1a", 0, 0, 0], ["Eu", "3f", 0.5, 0, 0], ["Pd", "2d", "1/3", "2/3", 0.5], ["Si", "6m", 0.1647, 0.3294, 0.5]], "relaxed_in": "r²SCAN", "starting_structure": "a measured one from the Crystallography Open Database"}, "values": {"log_moment_slope_with_log_volume": 0.07, "hydrostatic_bulk_modulus_GPa": 71.9}, "ground_state": {"method": "r²SCAN", "program": "dft", "energy_above_hull_meV_per_atom": 0, "magnetic_order": "ferrimagnetic"}, "notes_on_the_results": {"notes": ["With 2% less and more volume (steps of 0.02 in ln V), and the shape and atoms relaxed, in the same magnetic order, the pressure changes by +1.49 and −1.38 GPa, which is a bulk modulus of 71.9 GPa. Each 1% of volume changes a by 0.21% and c by 0.58%.", "The integral of the spin density's size, which is 2.36 μB per atom, changes by −0.13% when squeezed and by +0.13% when stretched, so d ln m/d ln V is 0.07. The net moment changes by −0.007 and +0.006 μB per formula unit.", "The remaining notes are on the crystal's structure and ground state.", "Learned potentials relaxed some other structures of this formula and put them higher, and DFT didn't calculate them, so one may still be lower."]}, "run_times": {"this_property": ["r²SCAN relaxation in a fixed cell, 5 runs (12 atoms, 432 k-points, spin-polarised): from 26 s (1 step) to 41 s (3 steps) on 16 vCPUs (AMD EPYC), summing to 2.8 min."]}}